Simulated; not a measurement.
{"formula": "Ni2IrAu", "space_group": "P4/mmm", "property": "Mössbauer parameters", "of": {"nucleus": "197Au"}, "method": {"name": "r²SCAN", "program": "dft", "known_error": "Those of linear gold(I) were 11 to 38% too small, and those of square-planar gold(III) up to 1.9 mm/s off, most of all where the measured one is near zero. These runs use the DFT code's usual PAW data, as the ground state did."}, "notes": ["The hyperfine field rests on the calculated magnetic order, leaves out its orbital and dipolar parts, which can be as large, and isn't given as a value. It has hardly been tested at this nucleus, and may be several times off.", "Spin–orbit coupling is left out, which can move the gradients at and beside Ir and Au. In our tests it moved some heavy elements' by next to nothing, and Bi's in Bi₂Se₃ by over half.", "The gradients are those of the magnetic state, whose order, uneven filling of the orbitals or slight distortion can give a site a gradient or an asymmetry that the structure's symmetry forbids.", "The remaining notes are on the crystal's structure and ground state.", "r²SCAN can give a metal moments that are too large, or that the real one lacks, and can choose the wrong order."], "caution": "The crystal's structure or ground state is in some doubt; see the notes after the results.", "structure": {"cell": {"a": 2.71, "c": 7.242}, "sites": [["Ni", "2g", 0, 0, 0.2345], ["Ir", "1c", 0.5, 0.5, 0], ["Au", "1d", 0.5, 0.5, 0.5]], "relaxed_in": "r²SCAN", "starting_structure": "a calculated one from the Alexandria database"}, "values": {"sites": {"Au": {"isomer_shift_mm_per_s": null, "quadrupole_splitting_mm_per_s": 0.94, "Vzz_1e21_V_per_m2": 8.89, "asymmetry": 0, "Vzz_axis": "along c", "contact_hyperfine_field_T": null}}}, "ground_state": {"method": "r²SCAN", "program": "dft", "energy_above_hull_meV_per_atom": 88, "magnetic_order": "antiferromagnetic", "kind_of_order_is_decided_in_this_method": false}, "notes_on_the_results": {"notes": ["The parameters are for atoms at rest. Velocities are for the γ ray of 77.3 keV. The splitting has the sign of eQVzz, for the ground level's tabulated quadrupole moment Q of +547 mb (Stone, IAEA, INDC(NDS)-0833, 2021).", "At Au the isomer shift comes out as +1.68 mm/s.", "At Au the calculation gives a contact hyperfine field of zero.", "By Löwdin's projections in the DFT code, Au's d orbitals hold 9.71 electrons, and dxy + dx²−y² − (dxz + dyz)/2 − dz² is 0.00, with z along the axis of Vzz. These counts move charge from anions to cations, so they compare only between sites with like neighbours, and to about 0.03 electron. A positive imbalance makes Vzz more positive, but uneven p orbitals, which aren't counted, often outweigh it.", "The isomer shift is against a source in Pt, from the density at the nucleus by a straight line that is fitted to the measured shifts of 12 sites. It misses those by nearly a fifth of their range, so the shift isn't given as a value.", "The remaining notes are on the crystal's structure and ground state.", "The magnetic order is undecided, since the lowest states are too close to rank with confidence."]}, "run_times": {"this_property": ["r²SCAN single point with electric field gradients (8 atoms, 3,528 k-points, spin-polarised): 56 s on 16 vCPUs (Intel Xeon).", "r²SCAN single point with electric field gradients on a coarser k-mesh as a check (8 atoms, 1,734 k-points, spin-polarised): 3.9 min on 4 vCPUs (Intel Xeon).", "r²SCAN single point (8 atoms, 1,944 k-points, spin-polarised): 31 s on 16 vCPUs (AMD EPYC).", "Together these used 39 vCPU-minutes."]}}